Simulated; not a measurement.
{"molecule": "Ta(NEtMe)2", "what": "How bis(ethylmethylamido)tantalum ionises, takes up an electron and breaks into ions, in the gas", "formula": "C6H16N2Ta", "ligands": {"NEtMe": "ethylmethylamido"}, "about": "Each species is calculated as one molecule in vacuum, in its lowest form found. Molecules are chosen to fill series, and some have never been made.", "series": ["The ions of M(NEtMe)2, in the gas", "The ions of TaX2, in the gas", "The ions of Ta(NEtMe)ₙ, in the gas", "Ions by the loss of NEtMe from M(NEtMe)2, in the gas", "Ions by the loss of X from TaX2, in the gas", "Ions by the loss of NEtMe from Ta(NEtMe)ₙ, in the gas"], "method": {"program": "PySCF 2.15.1, with density fitting. Our own code converges most of its orbitals, by direct minimisation, moves the atoms, and does some of its sums in a faster order.", "structures": "Relaxed in ωB97X-D3(BJ) and def2-TZVP (def2-SVP on C and H past 12 atoms), with core potentials beyond Kr, and with diffuse s and p functions for an anion. Differences of its forces gave the harmonic vibrations. Hirshfeld's charges and spins rest on spherical, spin-restricted Hartree–Fock atoms in their ground configurations, with fractional fillings.", "search": "A neutral's shapes, conformers and spins were searched with the learned potential OrbMol-v2, and then with DFT. Each ion was relaxed in its likely spins, first in def2-SVP, from the neutral's structure, from forms that the potential proposed and, with up to 8 atoms, from stretched and bent ones. It's the lowest form that any start reached, even if its bonds changed. Other isomers weren't searched for, and may lie lower.", "energies": "Differences of single points on those structures, with all electrons and scalar relativity (X2C), in x2c-TZVPPall with diffuse s, p and d functions (on H, x2c-TZVPall with a diffuse s). Each electronic state is the lowest found in ωB97X-D3(BJ), and the other methods start from it. Open shells are unrestricted, and so is a singlet where that was found to lower it. The main method is ωB97M-V, whose VV10 term is added after convergence, and B2GP-PLYP is a double hybrid. Each species has the spin that is lowest in ωB97M-V, unless all three other functionals put another lower. PBE0, and r²SCAN more so, tend to spread a hole or an extra electron too widely, which makes such ions too stable. An anion counts only if it holds its electron, in ωB97M-V and at its own structure, since the energy of one that doesn't depends on the basis.", "shared_terms": "Every method's value includes the same spin–orbit shift, from two-component X2C with Boettger's screening, in a split-valence basis, with 30% exact and 70% non-collinear Slater exchange, whose spin part is scaled where a transition metal's spin would otherwise change. In tests that scaling itself lowered a state by up to 0.14 eV (2% of an ionisation energy), and which states had it isn't recorded. The shift can also miss much of a degenerate level's lowering, which matters most in small radicals of heavy metals. Adiabatic values and thresholds are for 0 K, with the same unscaled zero-point energies. Vertical ones have none. An affinity is positive where the anion lies below the neutral.", "neutrals_whose_search_was_refined_in_PBE0-D3(BJ)_in_dft": ["NEtMe"]}, "checks_against_measurements": ["On 24 measured vertical ionisation energies of transition metals' compounds (d⁰ and d¹⁰ halides and oxides, metallocenes and two carbonyls), ωB97M-V is off by a mean of 0.22 eV (2.3%), which passes the limit of 5% that was set beforehand, as do its trends. It had no case like this one, so this counts as unchecked.", "On 23 measured adiabatic ionisation energies of transition metals' compounds (small oxides, carbonyls, Cp compounds and three monofluorides), ωB97M-V is off by a mean of 0.22 eV (2.9%), which passes the limit of 5% that was set beforehand, as do its trends. It had no case like this one, so this counts as unchecked.", "On 36 measured adiabatic electron affinities of transition metals' compounds (mostly oxides and carbonyls, with only two halides), ωB97M-V is off by a mean of 0.20 eV (9.8%), which passes the limit of 12% that was set beforehand, as do its trends. It had no case like this one, so this counts as unchecked.", "On 14 measured vertical detachment energies (two thirds of them of metal halides' closed-shell anions), ωB97M-V is off by a mean of 0.13 eV (2.7%), but that is too few to judge. It gave no value for 1 more. Its mean signed error is -2.0%, and its largest is 0.22 eV. Its differences between related molecules are 17% off, and 5 of the 5 that are clearly not zero have the right sign. The other methods' mean errors are PBE0-D3(BJ) 11.1% on 14, r²SCAN-D4 15.0% on 14, B2GP-PLYP-D3(BJ) 5.4% on 14, CCSD(T) 1.2% on 14.", "On 16 measured thresholds of dissociative ionisation (of halomethanes, three hydrides and three carbonyls), ωB97M-V is off by a mean of 0.25 eV (2.1%), which passes the limit of 3% that was set beforehand, as do its trends. It had no case like this one, so this counts as unchecked.", "Vertical affinities and the other thresholds have no check of their own."], "check_of_the_search": "120 of these molecules, of up to 25 atoms, were drawn at random and calculated again from other starts, with twice the search. Of 63 main-group ones, 59 kept their ionisation energies and adiabatic affinity within 0.05 eV (about 0.5% of an ionisation energy), and in 1 a value changed by over 0.2 eV or only one search found the ion. Of 57 with a transition metal, 54 kept their ionisation energies and adiabatic affinity within 0.05 eV (about 0.5% of an ionisation energy), and in none a value changed by over 0.2 eV or only one search found the ion.", "check_in_a_second_code": "Psi4 1.11 repeated ωB97M-V's single points for 56 small molecules drawn at random, from its own first guess and with no search for the electronic state. Of 99 adiabatic ionisation energies and affinities, 88 agree within 0.02 eV (about 0.2% of an ionisation energy, or 1% of an affinity), and 9 differ by over 0.1 eV. In 8 of those Psi4's total energies are the higher, as they would be if it stopped in a higher state. The median difference is 0.3 meV. ", "doubts": ["Some of these results are doubtful; see the notes after them."], "ionisation": {"vertical_ionisation_energy": {"eV": {"ωB97M-V": 5.82, "PBE0-D3(BJ)": 5.52, "r²SCAN-D4": 5.47, "B2GP-PLYP-D3(BJ)": 5.65}, "agreement": "They agree on its sign, and span 0.35 eV (6% of ωB97M-V's).", "of_which_eV": {"spin–orbit": 0.06}}, "adiabatic_ionisation_energy": {"the_ion_is": "rearranged", "eV": {"ωB97M-V": 5.57, "PBE0-D3(BJ)": 5.33, "r²SCAN-D4": 5.33, "B2GP-PLYP-D3(BJ)": 5.47}, "agreement": "They agree on its sign, and span 0.24 eV (4% of ωB97M-V's).", "of_which_eV": {"zero-point": 0.02, "spin–orbit": 0.06}}, "the_ion's_relaxation_from_the_neutral's_structure_in_ωB97M-V_eV": -0.27, "the_orbital_that_is_emptied_in_ωB97M-V": {"percent_on": {"Ta 6s": 53, "Ta 5d": 40}, "rms_radius_Å": 1.9, "without_that_electron_it_is_a": "triplet"}, "notes": ["Ta(NEtMe)2⁺ has 2 new Ta–C contacts at a bonding distance (2.67 Å).", "A spectrum is unlikely to show the adiabatic value, since that form is so unlike the neutral, and a barrier may lie between them.", "In the search's def2-SVP, the lowest form with the neutral's bonds is a triplet 0.2 eV higher, which may not be a minimum."]}, "attachment": {"adiabatic_electron_affinity": {"eV": {"ωB97M-V": 0.08, "PBE0-D3(BJ)": 0.09, "r²SCAN-D4": 0.03, "B2GP-PLYP-D3(BJ)": -0.11}, "agreement": "They disagree on its sign, and span 0.20 eV (250% of ωB97M-V's).", "of_which_eV": {"zero-point": 0.08, "spin–orbit": -0.09}}, "anion's_vertical_detachment_energy": {"eV": {"ωB97M-V": 0.24, "PBE0-D3(BJ)": 0.27, "r²SCAN-D4": 0.16, "B2GP-PLYP-D3(BJ)": 0.17}, "agreement": "They agree on its sign, and span 0.11 eV (46% of ωB97M-V's).", "of_which_eV": {"spin–orbit": -0.12}}, "the_extra_electron's_orbital_in_the_relaxed_anion_in_ωB97M-V": {"percent_on": {"Ta 5d": 92}, "rms_radius_Å": 1.6, "without_that_electron_it_is_a": "doublet"}, "notes": ["At the neutral's structure, Ta(NEtMe)2⁻ isn't bound in these calculations, so no vertical affinity is given."]}, "breaking": {"a_threshold_is": "The least energy that an electron has to bring, for two parts at rest in their lowest forms. An ion can appear later than that, since no barrier or rate of breaking is calculated, and attachment happens only at the molecule's resonances, which aren't calculated either. A negative threshold means that the step gives out energy. To break a bond into neutrals or an ion pair, an electron usually has to excite the molecule first, which can take several eV more than the energy given. Only the breaks that are listed were calculated, and another, such as one within a ligand or the loss of H2 or HX, may need less.", "breaks": [{"parts": [{"species": "Ta(NEtMe)", "name": "(ethylmethylamido)tantalum", "spins": {"Ta(NEtMe)": "triplet", "Ta(NEtMe)⁺": "quartet", "Ta(NEtMe)⁻": "quartet"}, "in_ωB97M-V_eV": {"adiabatic ionisation energy, to Ta(NEtMe)⁺ (rearranged)": 6.56, "adiabatic electron affinity": 0.17}, "notes": ["Ta(NEtMe)⁺ has 1 new Ta–C contact at a bonding distance (2.58 Å) and 1 new Ta–H contact at a bonding distance (2.28 Å)."]}, {"species": "NEtMe", "name": "ethylmethylaminyl radical", "spins": {"NEtMe": "doublet", "NEtMe⁺": "singlet", "NEtMe⁻": "singlet"}, "in_ωB97M-V_eV": {"adiabatic ionisation energy, to NEtMe⁺ (rearranged)": 5.19, "adiabatic electron affinity": 0.57}, "notes": ["NEtMe⁺ has 1 stretched or broken C–H bond (1.97 Å) and 1 new N–H contact at a bonding distance (1.02 Å).", "In the search's def2-SVP, the lowest form with the neutral's bonds is a triplet 3.6 eV higher, which may not be a minimum."]}], "thresholds": [{"bond dissociation energy at 0 K": "Ta(NEtMe)2 → Ta(NEtMe) + NEtMe", "eV": {"ωB97M-V": 3.92, "PBE0-D3(BJ)": 3.89, "r²SCAN-D4": 3.85, "B2GP-PLYP-D3(BJ)": 4.12}, "agreement": "They agree on its sign, and span 0.27 eV (7% of ωB97M-V's).", "of_which_eV": {"zero-point": -0.12, "spin–orbit": -0.15}}, {"dissociative ionisation": "e⁻ + Ta(NEtMe)2 → Ta(NEtMe)⁺ (rearranged) + NEtMe + 2 e⁻", "eV": {"ωB97M-V": 10.47, "PBE0-D3(BJ)": 10.12, "r²SCAN-D4": 10.1, "B2GP-PLYP-D3(BJ)": 10.52}, "agreement": "They agree on its sign, and span 0.42 eV (4% of ωB97M-V's).", "of_which_eV": {"zero-point": -0.11, "spin–orbit": 0.11}, "dissociation_energy_of_Ta(NEtMe)2⁺_into_these_in_ωB97M-V_eV": 4.9}, {"dissociative ionisation": "e⁻ + Ta(NEtMe)2 → Ta(NEtMe) + NEtMe⁺ (rearranged) + 2 e⁻", "eV": {"ωB97M-V": 9.11, "PBE0-D3(BJ)": 9.17, "r²SCAN-D4": 9.22, "B2GP-PLYP-D3(BJ)": 9.3}, "agreement": "They agree on its sign, and span 0.19 eV (2% of ωB97M-V's).", "of_which_eV": {"zero-point": 0.01, "spin–orbit": -0.15}, "dissociation_energy_of_Ta(NEtMe)2⁺_into_these_in_ωB97M-V_eV": 3.54}, {"dissociative attachment": "e⁻ + Ta(NEtMe)2 → Ta(NEtMe)⁻ + NEtMe", "eV": {"ωB97M-V": 3.75, "PBE0-D3(BJ)": 3.62, "r²SCAN-D4": 3.63, "B2GP-PLYP-D3(BJ)": 4.03}, "agreement": "They agree on its sign, and span 0.41 eV (11% of ωB97M-V's).", "of_which_eV": {"zero-point": -0.16, "spin–orbit": 0.1}, "dissociation_energy_of_Ta(NEtMe)2⁻_into_these_in_ωB97M-V_eV": 3.82}, {"dissociative attachment": "e⁻ + Ta(NEtMe)2 → Ta(NEtMe) + NEtMe⁻", "eV": {"ωB97M-V": 3.35, "PBE0-D3(BJ)": 3.4, "r²SCAN-D4": 3.35, "B2GP-PLYP-D3(BJ)": 3.55}, "agreement": "They agree on its sign, and span 0.20 eV (6% of ωB97M-V's).", "of_which_eV": {"zero-point": -0.2, "spin–orbit": -0.15}, "dissociation_energy_of_Ta(NEtMe)2⁻_into_these_in_ωB97M-V_eV": 3.43}, {"ion pair": "e⁻ + Ta(NEtMe)2 → Ta(NEtMe)⁻ + NEtMe⁺ (rearranged) + e⁻", "eV": {"ωB97M-V": 8.94, "PBE0-D3(BJ)": 8.9, "r²SCAN-D4": 9.0, "B2GP-PLYP-D3(BJ)": 9.2}, "agreement": "They agree on its sign, and span 0.30 eV (3% of ωB97M-V's).", "of_which_eV": {"zero-point": -0.03, "spin–orbit": 0.1}}]}], "notes": ["In ωB97M-V the lowest dissociative ionisation here is e⁻ + Ta(NEtMe)2 → Ta(NEtMe) + NEtMe⁺ (rearranged) + 2 e⁻, at 9.11 eV. It's the lowest in the other methods too.", "In ωB97M-V the lowest dissociative attachment here is e⁻ + Ta(NEtMe)2 → Ta(NEtMe) + NEtMe⁻, at 3.35 eV. It's the lowest in the other methods too."]}, "structures": [{"species": "Ta(NEtMe)2", "spin": "doublet", "⟨S²⟩_in_ωB97M-V": 0.76, "spins_relaxed": ["doublet", "quartet"], "electronic_energies_of_other_low_spins_over_this_one_eV": {"quartet": {"ωB97M-V": 0.37, "PBE0-D3(BJ)": 0.1, "r²SCAN-D4": 0.12, "B2GP-PLYP-D3(BJ)": 0.36}}, "starts_relaxed": {"by the learned potential": 82, "by DFT": 6}, "in_ωB97X-D3(BJ)": {"parts": [{"part": "Ta", "count": 1, "Hirshfeld_charge_e": 0.16, "Hirshfeld_spin": 0.96}, {"part": "NEtMe", "count": 2, "distances_Å": {"Ta–N": 1.945}, "Hirshfeld_charge_e": -0.08, "Hirshfeld_spin": 0.02}], "angles_degrees": {"N–Ta–N": [133]}, "zero_point_energy_eV": 6.026, "atoms_Å": "Ta 0.000 0.000 0.000; C 1.843 2.882 -0.700; C 2.555 1.584 -1.048; N 1.750 0.423 -0.736; C 2.383 -0.853 -1.040; H 0.899 2.972 -1.260; H 1.608 2.921 0.376; H 2.475 3.749 -0.946; H 2.813 1.574 -2.125; H 3.515 1.523 -0.498; H 3.312 -1.004 -0.460; H 2.607 -0.959 -2.116; H 1.704 -1.693 -0.774; C -3.793 0.167 0.355; C -2.478 0.136 1.131; N -1.470 1.085 0.665; C -1.778 2.484 0.845; H -4.483 -0.607 0.730; H -3.613 -0.012 -0.716; H -4.296 1.141 0.458; H -2.657 0.275 2.214; H -2.047 -0.891 1.044; H -2.010 2.707 1.903; H -0.911 3.091 0.550; H -2.639 2.804 0.232"}}, {"species": "Ta(NEtMe)2⁺", "spin": "triplet", "⟨S²⟩_in_ωB97M-V": 2.01, "spins_relaxed": ["singlet", "triplet"], "electronic_energies_of_other_low_spins_over_this_one_eV": {"singlet": {"ωB97M-V": 0.0, "PBE0-D3(BJ)": 0.1, "r²SCAN-D4": 0.12, "B2GP-PLYP-D3(BJ)": 0.08, "note": "This is a mixture of spins (⟨S²⟩ is 0.78 in ωB97M-V), so the pure singlet's gap may differ much."}}, "starts_relaxed": {"by the learned potential": 56, "by DFT": 6}, "in_ωB97X-D3(BJ)": {"parts": [{"part": "Ta", "count": 1, "Hirshfeld_charge_e": 0.58, "Hirshfeld_spin": 1.8}, {"part": "NEtMe", "count": 2, "distances_Å": {"Ta–N": 1.931}, "Hirshfeld_charge_e": 0.21, "Hirshfeld_spin": 0.1}], "angles_degrees": {"N–Ta–N": [115]}, "zero_point_energy_eV": 6.047, "atoms_Å": "Ta 0.000 0.000 0.000; C 2.337 0.130 1.286; C 2.784 0.469 -0.133; N 1.596 0.454 -0.987; C 1.849 0.804 -2.378; H 1.641 0.894 1.697; H 3.170 0.081 2.000; H 1.859 -0.877 1.338; H 3.264 1.463 -0.154; H 3.524 -0.268 -0.490; H 0.908 0.827 -2.944; H 2.525 0.071 -2.847; H 2.314 1.801 -2.446; C -2.353 -0.351 1.214; C -2.781 -0.438 -0.248; N -1.583 -0.273 -1.071; C -1.819 -0.372 -2.505; H -3.195 -0.427 1.915; H -1.876 0.631 1.448; H -1.661 -1.176 1.495; H -3.259 -1.412 -0.448; H -3.519 0.350 -0.479; H -2.492 0.432 -2.846; H -2.282 -1.342 -2.753; H -0.872 -0.296 -3.055"}}, {"species": "Ta(NEtMe)2⁻", "spin": "triplet", "⟨S²⟩_in_ωB97M-V": 2.05, "spins_relaxed": ["singlet", "triplet", "quintet"], "electronic_energies_of_other_low_spins_over_this_one_eV": {"singlet": {"ωB97M-V": 0.32, "PBE0-D3(BJ)": 0.2, "r²SCAN-D4": -0.02, "B2GP-PLYP-D3(BJ)": 0.07, "note": "This is a mixture of spins (⟨S²⟩ is 0.99 in ωB97M-V), so the pure singlet's gap may differ much. It's probably about twice as large."}}, "starts_relaxed": {"by the learned potential": 84, "by DFT": 7}, "in_ωB97X-D3(BJ)": {"parts": [{"part": "Ta", "count": 1, "Hirshfeld_charge_e": -0.21, "Hirshfeld_spin": 1.91}, {"part": "NEtMe", "count": 2, "distances_Å": {"Ta–N": 2.019}, "Hirshfeld_charge_e": -0.4, "Hirshfeld_spin": 0.05}], "angles_degrees": {"N–Ta–N": [142]}, "zero_point_energy_eV": 5.947, "atoms_Å": "Ta 0.000 0.000 0.000; C 2.102 2.733 -0.604; C 2.805 1.391 -0.774; N 1.913 0.282 -0.580; C 2.550 -1.009 -0.731; H 1.265 2.821 -1.316; H 1.680 2.822 0.410; H 2.804 3.569 -0.771; H 3.262 1.346 -1.789; H 3.660 1.336 -0.061; H 3.379 -1.166 -0.007; H 2.954 -1.165 -1.754; H 1.810 -1.816 -0.550; C -1.977 3.411 0.969; C -1.597 2.116 1.703; N -1.567 0.943 0.869; C -2.869 0.447 0.470; H -1.964 4.277 1.656; H -2.985 3.348 0.528; H -1.263 3.598 0.151; H -0.593 2.243 2.145; H -2.296 1.967 2.557; H -3.454 1.166 -0.140; H -2.744 -0.462 -0.148; H -3.490 0.163 1.348"}}], "notes_on_the_results": {"doubts": ["The singlet of Ta(NEtMe)2⁺ lies too close to its triplet to be sure of its spin.", "The methods disagree on the spin of Ta(NEtMe)2⁻: the singlet is lower in r²SCAN-D4, by up to 0.02 eV. The relaxed Ta(NEtMe)2⁻ is taken as the triplet in every method.", "In the reference determinant of B2GP-PLYP-D3(BJ), Ta(NEtMe)2⁻ is a mixture of spins (⟨S²⟩ is 2.36, against 2.00 for a pure triplet), which makes B2GP-PLYP-D3(BJ) less sure.", "In the reference determinant of B2GP-PLYP-D3(BJ), Ta(NEtMe) is a mixture of spins (⟨S²⟩ is 2.19, against 2.00 for a pure triplet), which makes B2GP-PLYP-D3(BJ) less sure.", "The doublet of Ta(NEtMe)⁺ lies too close to its quartet to be sure of its spin.", "In the reference determinant of B2GP-PLYP-D3(BJ), Ta(NEtMe)2 at the anion's structure is a mixture of spins (⟨S²⟩ is 1.33, against 0.75 for a pure doublet), which makes B2GP-PLYP-D3(BJ) less sure."]}, "run_times": ["search over shapes, conformers and spins, with the learned potential OrbMol-v2, 2 runs (13 to 25 atoms): 39 to 239 s each on 4 vCPUs (AMD EPYC).", "ωB97X-D3(BJ) relaxations of a neutral species, with its vibrations, and its single points in four functionals and with spin–orbit coupling, and its ions at that structure, its Hartree–Fock orbitals and its dipole in small fields, in PySCF (25 atoms): 3,301 s on 16 vCPUs (Intel Xeon).", "search over the ions' shapes, conformers and spins, with the learned potential OrbMol-v2, 3 runs (12 to 25 atoms): 41 to 267 s each on 4 vCPUs (AMD EPYC).", "ωB97X-D3(BJ) relaxations of a cation, with its vibrations, and its single points in four functionals and with spin–orbit coupling, in PySCF (25 atoms): 1,828 s on 16 vCPUs (Intel Xeon).", "ωB97X-D3(BJ) relaxations of an anion, with its vibrations, and its single points in four functionals and with spin–orbit coupling, in PySCF (25 atoms): 3,358 s on 16 vCPUs (Intel Xeon).", "ωB97X-D3(BJ) relaxations of a neutral species, with its vibrations, and its single points in four functionals and with spin–orbit coupling, and its ions at that structure, its Hartree–Fock orbitals and its dipole in small fields, in PySCF (13 atoms): 1,863 s on 8 vCPUs (Intel Xeon).", "ωB97X-D3(BJ) relaxations of a cation, with its vibrations, and its single points in four functionals and with spin–orbit coupling, in PySCF (13 atoms): 1,074 s on 8 vCPUs (AMD EPYC).", "ωB97X-D3(BJ) relaxations of an anion, with its vibrations, and its single points in four functionals and with spin–orbit coupling, in PySCF (13 atoms): 1,091 s on 8 vCPUs (AMD EPYC).", "ωB97X-D3(BJ) relaxations of a neutral species, with its vibrations, and its single points in four functionals and with spin–orbit coupling, and its ions at that structure, its Hartree–Fock orbitals and its dipole in small fields, in PySCF (12 atoms): 809 s on 4 vCPUs (AMD EPYC).", "ωB97X-D3(BJ) relaxations of a cation, with its vibrations, and its single points in four functionals and with spin–orbit coupling, in PySCF (12 atoms): 528 s on 4 vCPUs (AMD EPYC).", "ωB97X-D3(BJ) relaxations of an anion, with its vibrations, and its single points in four functionals and with spin–orbit coupling, in PySCF (12 atoms): 595 s on 4 vCPUs (AMD EPYC)."]}